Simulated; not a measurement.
{"formula": "Ni4Cu5", "space_group": "I4/mmm", "property": "plasma frequency and Fermi velocity", "method": {"name": "r²SCAN", "program": "The DFT code and BoltzTraP2 26.3.1", "known_error": "In our tests on 28 metals, its plasma frequencies missed the measured ones by 13% in the median and were mostly too high, most of all in the magnets Fe and FeSn, at 1.7 and 2.6 times the measured."}, "notes": ["BoltzTraP2 interpolated the bands from 210 irreducible k-points. The sums over the Fermi surface are at 300 K, without spin–orbit coupling. The plasma frequency is Drude's, unscreened. All electrons are taken to have one mean free path λ, which isn't calculated. Correlations that make electrons heavier are left out.", "These are the figures of the magnetic order that is given, and can change much with that order."], "caution": "The crystal's structure or ground state is in some doubt; see the notes after the results.", "structure": {"cell": {"a": 7.468, "c": 3.533}, "sites": [["Ni", "8h", 0.3335, 0.3335, 0], ["Cu", "2a", 0, 0, 0], ["Cu", "8i", 0.3317, 0, 0]], "relaxed_in": "r²SCAN", "starting_structure": "a calculated one from the Alexandria database"}, "values": {"plasma_frequency_eV": 5.71, "rms_fermi_velocity_1e5_m_per_s": 4.05, "resistivity_times_mean_free_path_1e-16_ohm_m2": 7.97, "lowest_plasma_frequency_eV": 5.6, "highest_plasma_frequency_eV": 5.76, "resistivity_times_mean_free_path_along_best_axis_1e-16_ohm_m2": 7.66, "resistivity_times_mean_free_path_along_worst_axis_1e-16_ohm_m2": 8.13, "spin_polarisation_of_current_percent": 54}, "ground_state": {"method": "r²SCAN", "program": "dft", "energy_above_hull_meV_per_atom": 55, "magnetic_order": "ferromagnetic"}, "notes_on_the_results": {"notes": ["The plasma frequency is 5.76 eV in the ab plane and 5.60 along c, with a root mean square of 5.71.", "The resistivity times λ is 8.13 × 10⁻¹⁶ Ω m² in the ab plane and 7.66 along c, with a harmonic mean of 7.97.", "The mean plasma frequency is 5.02 eV for the majority spin and 2.73 eV for the minority spin, which add in squares. In these sums the two spins have 0.17 and 0.67 states per eV and atom, with root-mean-square velocities of 7.96 and 2.16 × 10⁵ m/s. With one relaxation time, the current's spin polarisation is 54%, in favour of the majority spin.", "The remaining notes are on the crystal's structure and ground state.", "Another structure of this formula, one from Alexandria in space group I4/mmm too but with its atoms arranged differently, lies 11 meV per atom below the crystal.", "DFT often gives a metal weak moments that the real one lacks, so this one's may not be real."]}, "run_times": {"this_property": ["r²SCAN single point with band energies, 3 runs (9 atoms, 1,296 k-points, spin-polarised): from 24 s (bands at 110 k-points) to 38 s (bands at 320 k-points) on 16 vCPUs (Intel Xeon), summing to 89 s.", "BoltzTraP2, band interpolation and Boltzmann transport, 2 runs (9 atoms, 13 bands): 25 s (210 irreducible k-points) and 29 s (110 irreducible k-points) on 4 vCPUs (AMD EPYC).", "Together these used 27 vCPU-minutes."]}}